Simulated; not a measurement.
{"formula": "Na4Ge2Se5", "space_group": "P-1", "property": "band gap under pressure", "method": {"name": "r²SCAN+rVV10, from cells of slightly less and more volume with the shape and atoms relaxed, at 0 K", "program": "dft", "known_error": "In our tests of r²SCAN on nine mostly stiff crystals without moments, the gap's dE/d ln V was on average 1.0 eV from the measured one and its dE/dP 7 meV per GPa, though a soft crystal's error per GPa can be many times that."}, "notes": ["The remaining notes are on the crystal's structure and ground state.", "The gap in r²SCAN+rVV10 is typically 20 to 30% too narrow, by our tests."], "values": {"gap_slope_with_pressure_meV_per_GPa": 73.3, "gap_slope_with_log_volume_eV": -1.99, "least_direct_gap_slope_with_log_volume_eV": -1.61, "hydrostatic_bulk_modulus_GPa": 27.2}, "structure": {"cell": {"a": 7.017, "b": 8.034, "c": 10.609, "alpha": 73.48, "beta": 70.9, "gamma": 81.74}, "sites": [["Na", "1a", 0, 0, 0], ["Na", "1h", 0.5, 0.5, 0.5], ["Na", "2i", 0.0858, 0.4803, 0.3148], ["Na", "2i", 0.2045, 0.9998, 0.5923], ["Na", "2i", 0.2728, 0.493, 0.8967], ["Ge", "2i", 0.382, 0.1577, 0.1671], ["Ge", "2i", 0.4258, 0.8428, 0.2299], ["Se", "2i", 0.057, 0.245, 0.1539], ["Se", "2i", 0.1623, 0.7485, 0.43], ["Se", "2i", 0.2558, 0.2463, 0.7451], ["Se", "2i", 0.3555, 0.742, 0.0521], ["Se", "2i", 0.4609, 0.2541, 0.33]], "relaxed_in": "r²SCAN+rVV10", "starting_structure": "a calculated one from the Materials Project"}, "ground_state": {"method": "r²SCAN+rVV10", "program": "dft", "energy_above_hull_meV_per_atom": 0, "band_gap_eV": 2.21, "magnetic_order": "none"}, "notes_on_the_results": {"notes": ["With 2% less and more volume (steps of 0.02 in ln V), and the shape and atoms relaxed, the pressure changes by +0.57 and −0.51 GPa, which is a bulk modulus of 27.2 GPa. Each 1% of volume changes a by 0.39%, b by 0.33% and c by 0.31%, and the angles too.", "The r²SCAN+rVV10 gap changes by +41 meV when squeezed and by −39 meV when stretched, so dE/d ln V is −1.99 eV and dE/dP is 73.3 meV per GPa.", "The least direct gap changes by +31 meV when squeezed and by −33 meV when stretched, so its dE/d ln V is −1.61 eV and its dE/dP is 59.1 meV per GPa."]}, "run_times": {"this_property": ["r²SCAN+rVV10 relaxation in a fixed cell, 9 runs (22 atoms, 72 k-points): from 24 s (1 step) to 82 s (5 steps) on 16 vCPUs (AMD EPYC), summing to 9.3 min.", "r²SCAN+rVV10 single point with band energies, 3 runs (22 atoms, 24 k-points): from 18 s (bands at 70 k-points) to 28 s (bands at 69 k-points) on 16 vCPUs (AMD EPYC), summing to 71 s.", "Together these used 2.8 vCPU-hours."]}}